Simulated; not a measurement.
{"formula": "ZrVF6", "space_group": "Fm-3m", "property": "infrared spectrum", "method": {"name": "r²SCAN+U (U = 1 eV on V), from the harmonic vibrations at Γ and the Born charges, with those charges from Berry phases, and with the electronic permittivity in HSE06", "program": "dft", "known_error": "In our tests of r²SCAN on 200 measured infrared and Raman lines of 41 crystals, half of the frequencies were within 1.6% and nine in ten within 7%, soft ones worst, but no intensity was compared with a measurement; none of those tests was on a magnet."}, "notes": ["In our tests HSE06's electronic permittivity was 5% below the measured one in MnO, and 7 to 25% below PBEsol+U's in four oxides.", "By symmetry, the optical modes are A1g + Eg + T2g, seen in Raman spectra alone; 3T1u, seen in infrared spectra alone; and T1g + T2u, seen in neither.", "Only a few kinds of bond are examined in naming a mode's motion, so it may also stretch others.", "The magnetic order has less symmetry than the atoms, and the modes are averaged over its domains, so any splitting that it causes is left out.", "The lines are at their harmonic, transverse frequencies. Stability away from Γ wasn't calculated. Intensities are areas, averaged over directions and for a mole of the formula as it's written. A relative one has the largest as 100, and is null where symmetry forbids the line. Only the main shares of the kinetic energy are given.", "The remaining notes are on the crystal's structure and ground state.", "In our tests on five chlorides and bromides, the gap in r²SCAN with a U was up to 1.5 eV too narrow. We have tested no fluoride, whose gap may be several eV too narrow.", "r²SCAN+U can choose the wrong magnetic order, or give one to a crystal that really has none."], "caution": "Some of these results are doubtful; see the notes after them.", "structure": {"cell": {"a": 8.162}, "sites": [["Zr", "4a", 0, 0, 0], ["V", "4b", 0.5, 0.5, 0.5], ["F", "24e", 0.2467, 0, 0]], "relaxed_in": "r²SCAN+U (U = 1 eV on V)", "starting_structure": "a measured one from the Crystallography Open Database"}, "values": {"infrared_active_lines": 3, "strongest_line_cm-1": 518, "its_intensity_km_per_mol": 2607, "total_intensity_km_per_mol": 3035, "highest_polar_longitudinal_frequency_cm-1": 652, "lines": [{"frequency_cm-1": 9, "symmetry": "T1g", "relative_intensity": null, "raman_active": false, "kinetic_energy": "F 100%"}, {"frequency_cm-1": 154, "symmetry": "T2u", "relative_intensity": null, "raman_active": false, "kinetic_energy": "F 100%"}, {"frequency_cm-1": 214, "symmetry": "T1u", "relative_intensity": 16, "raman_active": false, "kinetic_energy": "F 73%, Zr 20%"}, {"frequency_cm-1": 233, "symmetry": "T2g", "relative_intensity": null, "raman_active": true, "kinetic_energy": "F 100%"}, {"frequency_cm-1": 314, "symmetry": "T1u", "relative_intensity": 0, "raman_active": false, "kinetic_energy": "V 71%, Zr 28%"}, {"frequency_cm-1": 518, "symmetry": "T1u", "relative_intensity": 100, "raman_active": false, "kinetic_energy": "F 81%, Zr 16%", "motion": "stretches Zr–F and V–F"}, {"frequency_cm-1": 525, "symmetry": "Eg", "relative_intensity": null, "raman_active": true, "kinetic_energy": "F 100%", "motion": "stretches Zr–F and V–F"}, {"frequency_cm-1": 632, "symmetry": "A1g", "relative_intensity": null, "raman_active": true, "kinetic_energy": "F 100%", "motion": "stretches Zr–F and V–F"}]}, "ground_state": {"method": "r²SCAN+U", "program": "dft", "energy_above_hull_meV_per_atom": 2, "magnetic_order": "antiferromagnetic"}, "notes_on_the_results": {"notes": ["The Born charges, as means over directions and each element's atoms, are 4.91 for Zr, 2.17 for V and −1.18 for F. A line's dipole needn't follow from the mean Born charges, since their principal values run from −2.41 to −0.56 for F. A flat surface's strongest phonon polariton, at which the permittivity is −1, lies at 612 cm⁻¹.", "The lowest vibration at Γ, at 9 cm⁻¹, is too near zero to tell whether the crystal would distort."]}, "run_times": {"this_property": ["r²SCAN+U finite-difference Γ-point phonons with their ground state (16 atoms, 64 k-points, spin-polarised): 5.8 min on 16 vCPUs (AMD EPYC).", "r²SCAN+U single point with Berry-phase polarisation, 9 runs (16 atoms, 100 k-points, spin-polarised): 69 s to 2.2 min each on 4 vCPUs (AMD EPYC), summing to 16 min.", "r²SCAN+U single point with Berry-phase polarisation, 2 runs (16 atoms, 100 k-points, spin-polarised): 51 to 57 s each on 16 vCPUs (AMD EPYC).", "HSE06 single point (16 atoms, 3×3×3 k-mesh, spin-polarised): 16 s on 16 vCPUs (AMD EPYC).", "HSE06 DFPT permittivity and Born charges with their ground state (16 atoms, 3×3×3 k-mesh, spin-polarised): 4.7 min on 32 vCPUs (AMD EPYC).", "Together these used 5.7 vCPU-hours."]}}